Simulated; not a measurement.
{"subject": "Diffusion of Zn along the Σ5 (001) twist boundary of Ir (fcc)", "series": ["Solutes and the host's own atoms diffusing along the Σ5 (001) twist boundary of Ir (fcc), in which the moving element changes", "Diffusion of Zn along grain boundaries of Ir (fcc), in which the boundary changes", "Diffusion of Zn along the Σ5 (001) twist boundary of metals, in which the host changes"], "method": "Plane-wave PAW r²SCAN, at a cutoff of 570 eV, with no spin–orbit coupling, zero-point energy, tunnelling or entropy. The periodic cell has 140 sites and one defect, 8.6 Å from its images. Its size is fixed, as are the atoms at its second boundary, 13.7 Å away. The perfect crystal's cell has 108 sites, and meshes that are about as dense. A learned potential proposed the defect's forms and the hops between them, some of several atoms at once, within about 4.5 Å of the boundary. An optimiser of ours then relaxed on r²SCAN's forces the forms that might be lowest, and the forms and saddles of the lowest routes, aiming at 0.03 eV/Å, on 5 k-points and with a Gaussian smearing of 0.25 eV. Those runs had no spin. It passed by those of the host's hops that the potential, corrected by the case's DFT results, put about 0.3 eV or more under their route's top. Hops in which atoms pass from site to site in a ring round the cell were left out. Each relaxed hop was traced from end to end, in steps that move no atom by more than about 1 Å, so a short one may have no points but its ends and its top. No frequencies were calculated. Each energy is a single point on 28 k-points, with a search for lower electronic states, extrapolated from a smearing of 0.15 eV. There the program solves a few k-points and interpolates to the rest, and the search's trials take a coarser mesh. The other methods are such single points on r²SCAN's deciding structures, on 28 k-points, scaled to their own volume of Ir: PBEsol (330 eV, lengths × 0.9959) and RPBE (330 eV, lengths × 1.011). Lengths, charges and moments are r²SCAN's. A route is a chain of hops that carries Zn on without end, at least partly along the named direction, and its migration barrier is its highest point over that defect's lowest form. A guest and its vacancy or extra atom travel together, within about half the cell's width, so routes on which they part are left out. Each activation energy counts from the lowest state in its own cell, so where the boundary binds the mover it can have a higher one than the crystal and still carry more. An activation energy adds the cost of forming that defect from the lowest state of Zn in the same cell, with the host's atoms taken from or given to the perfect crystal.", "known_errors": "In random cases without a gap, a second search, twice as hard and on another potential, changed the easiest direction's value by 0.03 eV on average (2% of the mean value), and by over 0.1 eV in 4 of 32, and the other direction's by 0.02 eV on average (1% of the mean value), and by over 0.1 eV in 3 of 32. In tests, mostly of metals' grain boundaries, a new search in a cell of about twice the area changed the easiest direction's value by 0.15 eV on average (8% of the mean value), and by over 0.1 eV in 7 of 12, and the other direction's by 0.13 eV on average (6% of the mean value), and by over 0.1 eV in 3 of 11. One ordered boundary or interface at 0 K isn't a real one, which is more disordered and has many routes.", "lab_check": "This sort missed its lab check, of activation energies in metals. Differences between guests in one metal were off by 0.41 eV, or 148% of their measured size. Differences between metals' self-diffusion were off by 0.50 eV, or 54% of their measured size. Most guests' measurements are of the triple product, which includes segregation, and were compared with the route's top over the guest in the perfect crystal. The median of three of our higher-energy boundaries stood for a polycrystal. Each was taken in its easiest direction, though a real polycrystal needs the harder ones too.", "clean_boundary": {"method": "r²SCAN", "crystal": "fcc", "sigma": 5, "disorientation_deg": 36.87, "energy_J_m2": 1.34, "excess_volume_A": 0.26, "work_of_separation_J_m2": 4.97, "roomiest_hole_radius_A": 2.02, "roomiest_hole_radius_in_the_bulk_A": 1.92, "repeat_in_coincidence_cells": 1, "found_by": "A search of 1,067 trials on interatomic potentials, ranked by the learned PET-MAD, varied the grains' slide, the boundary's number of atoms and its repeat, at the crystal's composition. r²SCAN relaxed the lowest candidates, and this is the lowest of those that ended soundly, or the simplest that ties with it."}, "in_the_perfect_crystal": [{"defect": "Zn on a site", "searched": {"PET-MAD": {"starts": 5, "forms": 1}, "r²SCAN": {"forms": 1}}, "forms": [{"form": "A", "Zn": {"neighbours_A": {"Ir": [2.72, 2.72, 2.72, 2.72, 2.72, 2.72, 2.72, 2.72, 2.72, 2.72, 2.72, 2.72]}, "next_atom_beyond_those_A": 3.83, "Voronoi_volume_A3": 14.3, "from_the_nearest_Ir_site_A": 0.0, "Bader_charge_e": 0.7}, "over_the_lowest_form_eV": {"r²SCAN": 0.0}}], "lowest_form_over_the_lowest_state_of_Zn_here_eV": {"r²SCAN": 0.0, "PBEsol": 0.0, "RPBE": 0.0}}, {"defect": "Zn in place of Ir, with one Ir vacancy", "searched": {"PET-MAD": {"starts": 20, "forms": 5, "paths": 12}, "r²SCAN": {"forms": 4, "paths": 2, "further_tops_looked_at": 1}}, "forms": [{"form": "A", "Zn": {"neighbours_A": {"Ir": [2.71, 2.71, 2.71, 2.71, 2.72, 2.72, 2.73, 2.74, 2.74, 2.74, 2.75, 2.78]}, "next_atom_beyond_those_A": 3.8, "Voronoi_volume_A3": 14.4, "from_the_nearest_Ir_site_A": 0.03, "Bader_charge_e": 0.71}, "emptiest_Ir_site_before_it_was_emptied": {"neighbours_A": {"Ir": [2.72, 2.72, 2.72, 2.72, 2.72, 2.72, 2.72, 2.72, 2.72, 2.72, 2.72, 2.72]}, "next_atom_beyond_those_A": 3.84, "Voronoi_volume_A3": 14.2}, "nearest_atom_to_that_site_now_A": 2.65, "Zn_to_that_A": 5.4, "over_the_lowest_form_eV": {"r²SCAN": 0.0}}, {"form": "B", "Zn": {"neighbours_A": {"Ir": [2.66, 2.66, 2.66, 2.66, 2.71, 2.71, 2.79, 2.79, 2.79, 2.79, 2.85]}, "next_atom_beyond_those_A": 3.7, "Voronoi_volume_A3": 15.7, "from_the_nearest_Ir_site_A": 0.14, "Bader_charge_e": 0.67}, "emptiest_Ir_site_before_it_was_emptied": {"neighbours_A": {"Ir": [2.72, 2.72, 2.72, 2.72, 2.72, 2.72, 2.72, 2.72, 2.72, 2.72, 2.72, 2.72]}, "next_atom_beyond_those_A": 3.84, "Voronoi_volume_A3": 14.2}, "nearest_atom_to_that_site_now_A": 2.58, "Zn_to_that_A": 2.58, "over_the_lowest_form_eV": {"r²SCAN": 0.04}}, {"form": "C", "Zn": {"neighbours_A": {"Ir": [2.71, 2.71, 2.72, 2.72, 2.72, 2.72, 2.73, 2.73, 2.73, 2.73, 2.74, 2.74]}, "next_atom_beyond_those_A": 3.83, "Voronoi_volume_A3": 14.3, "from_the_nearest_Ir_site_A": 0.01, "Bader_charge_e": 0.69}, "emptiest_Ir_site_before_it_was_emptied": {"neighbours_A": {"Ir": [2.72, 2.72, 2.72, 2.72, 2.72, 2.72, 2.72, 2.72, 2.72, 2.72, 2.72, 2.72]}, "next_atom_beyond_those_A": 3.84, "Voronoi_volume_A3": 14.2}, "nearest_atom_to_that_site_now_A": 2.67, "Zn_to_that_A": 4.71, "over_the_lowest_form_eV": {"r²SCAN": 0.06}}], "lowest_form_over_the_lowest_state_of_Zn_here_eV": {"r²SCAN": 1.63, "PBEsol": 1.88, "RPBE": 1.54}, "main_hops": [{"hop": 1, "between_forms": ["B", "B"], "atoms_that_move_A": [["Zn", 2.44]], "Zn_at_the_top": {"neighbours_A": {"Ir": [2.44, 2.44, 2.44, 2.44]}, "next_atom_beyond_those_A": 2.99, "Voronoi_volume_A3": 17.7, "Bader_charge_e": 0.65}, "top_over_its_two_ends_eV": {"r²SCAN": [0.55, 0.55]}, "top_over_the_lowest_form_eV": {"r²SCAN": 0.59}}, {"hop": 2, "between_forms": ["B", "B"], "atoms_that_move_A": [["Ir", 2.71]], "Ir_at_the_top": {"neighbours_A": {"Ir": [2.46, 2.5, 2.52, 2.84, 2.84, 3.0, 3.01], "Zn": [2.46]}, "next_atom_beyond_those_A": 3.54, "Voronoi_volume_A3": 17.8, "Bader_charge_e": -0.02}, "top_over_its_two_ends_eV": {"r²SCAN": [2.43, 2.43]}, "top_over_the_lowest_form_eV": {"r²SCAN": 2.48}}], "lowest_route_in_any_direction": {"hops_in_a_repeat": 4, "repeat_A": 2.72, "highest_hop": 2, "migration_barrier_eV": {"r²SCAN": 2.48, "PBEsol": 2.56, "RPBE": 2.33}}}, {"defect": "Zn as an interstitial, or on a site beside an interstitial Ir atom", "not_calculated": "The learned potential put this defect's forms, and any routes that it found, over 1 eV above another's."}], "at_the_boundary": [{"defect": "Zn on a site", "searched": {"PET-MAD": {"starts": 36, "forms": 20}, "r²SCAN": {"forms": 11}}, "forms": [{"form": "A", "Zn": {"height_A": 0.84, "neighbours_A": {"Ir": [2.77, 2.77, 2.77, 2.77, 2.77, 2.78, 2.78, 2.78, 2.87, 2.87, 2.87, 2.87]}, "next_atom_beyond_those_A": 3.84, "Voronoi_volume_A3": 16.0, "from_the_nearest_Ir_site_A": 0.01, "Bader_charge_e": 0.69}, "over_the_lowest_form_eV": {"r²SCAN": 0.0}}, {"form": "B", "Zn": {"height_A": 0.85, "neighbours_A": {"Ir": [2.77, 2.77, 2.77, 2.77, 2.77, 2.78, 2.78, 2.78, 2.87, 2.87, 2.88, 2.88]}, "next_atom_beyond_those_A": 3.84, "Voronoi_volume_A3": 16.0, "from_the_nearest_Ir_site_A": 0.02, "Bader_charge_e": 0.69}, "over_the_lowest_form_eV": {"r²SCAN": 0.03}}, {"form": "C", "Zn": {"height_A": 1.13, "neighbours_A": {"Ir": [2.49, 2.67, 2.68, 2.69, 2.7, 2.71, 2.72, 2.72, 2.76, 2.79]}, "next_atom_beyond_those_A": 3.44, "Voronoi_volume_A3": 15.2, "from_the_nearest_Ir_site_A": 0.05, "Bader_charge_e": 0.63}, "over_the_lowest_form_eV": {"r²SCAN": 0.03}}], "lowest_form_over_the_lowest_state_of_Zn_here_eV": {"r²SCAN": 0.0, "PBEsol": 0.0, "RPBE": 0.0}}, {"defect": "Zn in place of Ir, with one Ir vacancy", "searched": {"PET-MAD": {"starts": 292, "forms": 358, "paths": 932}, "r²SCAN": {"forms": 52, "paths": 24, "further_tops_looked_at": 9}}, "forms": [{"form": "A", "Zn": {"height_A": 0.7, "neighbours_A": {"Ir": [2.65, 2.67, 2.71, 2.77, 2.83, 2.89, 2.93, 2.98, 3.05, 3.15]}, "next_atom_beyond_those_A": 3.52, "Voronoi_volume_A3": 19.0, "from_the_nearest_Ir_site_A": 0.49, "Bader_charge_e": 0.66}, "emptiest_Ir_site_before_it_was_emptied": {"height_A": 1.17, "neighbours_A": {"Ir": [2.5, 2.66, 2.66, 2.67, 2.67, 2.69, 2.69, 2.73, 2.75, 2.79]}, "next_atom_beyond_those_A": 3.48, "Voronoi_volume_A3": 15.0}, "nearest_atom_to_that_site_now_A": 2.01, "Zn_to_that_A": 2.01, "over_the_lowest_form_eV": {"r²SCAN": 0.0}}, {"form": "B", "Zn": {"height_A": 0.7, "neighbours_A": {"Ir": [2.65, 2.67, 2.71, 2.77, 2.82, 2.89, 2.94, 2.98, 3.06, 3.14]}, "next_atom_beyond_those_A": 3.53, "Voronoi_volume_A3": 19.0, "from_the_nearest_Ir_site_A": 0.49, "Bader_charge_e": 0.66}, "emptiest_Ir_site_before_it_was_emptied": {"height_A": 1.17, "neighbours_A": {"Ir": [2.51, 2.66, 2.66, 2.67, 2.67, 2.69, 2.69, 2.73, 2.75, 2.79]}, "next_atom_beyond_those_A": 3.49, "Voronoi_volume_A3": 15.0}, "nearest_atom_to_that_site_now_A": 2.01, "Zn_to_that_A": 2.01, "over_the_lowest_form_eV": {"r²SCAN": 0.03}}, {"form": "C", "Zn": {"height_A": 0.81, "neighbours_A": {"Ir": [2.51, 2.51, 2.68, 2.68, 2.72, 2.78, 2.88, 2.93, 3.12]}, "next_atom_beyond_those_A": 3.31, "Voronoi_volume_A3": 17.5, "from_the_nearest_Ir_site_A": 1.18, "Bader_charge_e": 0.64}, "emptiest_Ir_site_before_it_was_emptied": {"height_A": 1.17, "neighbours_A": {"Ir": [2.5, 2.66, 2.66, 2.67, 2.67, 2.69, 2.69, 2.74, 2.75, 2.79]}, "next_atom_beyond_those_A": 3.49, "Voronoi_volume_A3": 15.0}, "nearest_atom_to_that_site_now_A": 1.67, "Zn_to_that_A": 1.67, "over_the_lowest_form_eV": {"r²SCAN": 0.09}}, {"form": "D", "Zn": {"height_A": 0.8, "neighbours_A": {"Ir": [2.51, 2.51, 2.68, 2.68, 2.71, 2.78, 2.88, 2.92, 3.12]}, "next_atom_beyond_those_A": 3.31, "Voronoi_volume_A3": 17.5, "from_the_nearest_Ir_site_A": 1.19, "Bader_charge_e": 0.64}, "emptiest_Ir_site_before_it_was_emptied": {"height_A": 1.17, "neighbours_A": {"Ir": [2.51, 2.66, 2.66, 2.67, 2.67, 2.69, 2.69, 2.73, 2.75, 2.79]}, "next_atom_beyond_those_A": 3.49, "Voronoi_volume_A3": 15.0}, "nearest_atom_to_that_site_now_A": 1.66, "Zn_to_that_A": 1.66, "over_the_lowest_form_eV": {"r²SCAN": 0.09}}, {"form": "E", "Zn": {"height_A": 1.12, "neighbours_A": {"Ir": [2.47, 2.59, 2.65, 2.66, 2.76, 2.77, 2.78, 2.78, 2.88]}, "next_atom_beyond_those_A": 3.25, "Voronoi_volume_A3": 16.8, "from_the_nearest_Ir_site_A": 0.19, "Bader_charge_e": 0.63}, "emptiest_Ir_site_before_it_was_emptied": {"height_A": 1.17, "neighbours_A": {"Ir": [2.5, 2.66, 2.66, 2.67, 2.67, 2.69, 2.69, 2.74, 2.75, 2.78]}, "next_atom_beyond_those_A": 3.48, "Voronoi_volume_A3": 15.0}, "nearest_atom_to_that_site_now_A": 2.42, "Zn_to_that_A": 2.57, "over_the_lowest_form_eV": {"r²SCAN": 0.28}}, {"form": "F", "Zn": {"height_A": 1.11, "neighbours_A": {"Ir": [2.47, 2.59, 2.65, 2.66, 2.75, 2.77, 2.78, 2.79, 2.89]}, "next_atom_beyond_those_A": 3.25, "Voronoi_volume_A3": 16.8, "from_the_nearest_Ir_site_A": 0.19, "Bader_charge_e": 0.63}, "emptiest_Ir_site_before_it_was_emptied": {"height_A": 1.17, "neighbours_A": {"Ir": [2.5, 2.66, 2.66, 2.67, 2.67, 2.69, 2.69, 2.73, 2.75, 2.79]}, "next_atom_beyond_those_A": 3.48, "Voronoi_volume_A3": 15.0}, "nearest_atom_to_that_site_now_A": 2.41, "Zn_to_that_A": 2.57, "over_the_lowest_form_eV": {"r²SCAN": 0.31}}, {"form": "G", "Zn": {"height_A": 1.11, "neighbours_A": {"Ir": [2.47, 2.64, 2.65, 2.69, 2.71, 2.71, 2.73, 2.74, 2.75, 2.82]}, "next_atom_beyond_those_A": 3.4, "Voronoi_volume_A3": 15.1, "from_the_nearest_Ir_site_A": 0.1, "Bader_charge_e": 0.62}, "emptiest_Ir_site_before_it_was_emptied": {"height_A": 1.17, "neighbours_A": {"Ir": [2.5, 2.66, 2.66, 2.67, 2.67, 2.69, 2.69, 2.73, 2.76, 2.79]}, "next_atom_beyond_those_A": 3.48, "Voronoi_volume_A3": 15.0}, "nearest_atom_to_that_site_now_A": 2.34, "Zn_to_that_A": 3.78, "over_the_lowest_form_eV": {"r²SCAN": 0.39}}, {"form": "H", "Zn": {"height_A": 1.11, "neighbours_A": {"Ir": [2.47, 2.65, 2.67, 2.68, 2.69, 2.7, 2.71, 2.72, 2.74, 2.8]}, "next_atom_beyond_those_A": 3.76, "Voronoi_volume_A3": 15.2, "from_the_nearest_Ir_site_A": 0.08, "Bader_charge_e": 0.61}, "emptiest_Ir_site_before_it_was_emptied": {"height_A": 1.17, "neighbours_A": {"Ir": [2.5, 2.66, 2.66, 2.67, 2.67, 2.69, 2.69, 2.74, 2.75, 2.78]}, "next_atom_beyond_those_A": 3.48, "Voronoi_volume_A3": 15.0}, "nearest_atom_to_that_site_now_A": 2.37, "Zn_to_that_A": 3.43, "over_the_lowest_form_eV": {"r²SCAN": 0.4}}, {"form": "I", "Zn": {"height_A": 1.11, "neighbours_A": {"Ir": [2.47, 2.64, 2.65, 2.69, 2.71, 2.71, 2.73, 2.73, 2.75, 2.82]}, "next_atom_beyond_those_A": 3.41, "Voronoi_volume_A3": 15.1, "from_the_nearest_Ir_site_A": 0.09, "Bader_charge_e": 0.62}, "emptiest_Ir_site_before_it_was_emptied": {"height_A": 1.17, "neighbours_A": {"Ir": [2.51, 2.66, 2.66, 2.67, 2.67, 2.69, 2.69, 2.74, 2.75, 2.78]}, "next_atom_beyond_those_A": 3.48, "Voronoi_volume_A3": 15.0}, "nearest_atom_to_that_site_now_A": 2.35, "Zn_to_that_A": 3.79, "over_the_lowest_form_eV": {"r²SCAN": 0.4}}, {"form": "J", "Zn": {"height_A": 1.12, "neighbours_A": {"Ir": [2.47, 2.65, 2.67, 2.68, 2.69, 2.7, 2.71, 2.72, 2.74, 2.8]}, "next_atom_beyond_those_A": 3.77, "Voronoi_volume_A3": 15.2, "from_the_nearest_Ir_site_A": 0.08, "Bader_charge_e": 0.61}, "emptiest_Ir_site_before_it_was_emptied": {"height_A": 1.17, "neighbours_A": {"Ir": [2.5, 2.66, 2.66, 2.67, 2.67, 2.69, 2.69, 2.73, 2.75, 2.79]}, "next_atom_beyond_those_A": 3.48, "Voronoi_volume_A3": 15.0}, "nearest_atom_to_that_site_now_A": 2.37, "Zn_to_that_A": 3.42, "over_the_lowest_form_eV": {"r²SCAN": 0.43}}], "lowest_form_over_the_lowest_state_of_Zn_here_eV": {"r²SCAN": 1.16, "PBEsol": 1.29, "RPBE": 1.03}, "main_hops": [{"hop": 1, "between_forms": ["C", "G"], "atoms_that_move_A": [["Ir", 2.2], ["Zn", 1.09]], "Zn_at_the_top": {"height_A": 1.05, "neighbours_A": {"Ir": [2.51, 2.58, 2.62, 2.7, 2.72, 2.74, 2.88, 2.89, 2.89, 3.07, 3.17]}, "next_atom_beyond_those_A": 3.53, "Voronoi_volume_A3": 15.8, "Bader_charge_e": 0.62}, "top_over_its_two_ends_eV": {"r²SCAN": [0.83, 0.52]}, "top_over_the_lowest_form_eV": {"r²SCAN": 0.91}}, {"hop": 2, "between_forms": ["D", "I"], "atoms_that_move_A": [["Ir", 2.2], ["Zn", 1.1]], "Zn_at_the_top": {"height_A": 1.05, "neighbours_A": {"Ir": [2.51, 2.58, 2.61, 2.7, 2.72, 2.74, 2.88, 2.89, 2.89, 3.08, 3.19]}, "next_atom_beyond_those_A": 3.52, "Voronoi_volume_A3": 15.8, "Bader_charge_e": 0.62}, "top_over_its_two_ends_eV": {"r²SCAN": [0.83, 0.53]}, "top_over_the_lowest_form_eV": {"r²SCAN": 0.93}}, {"hop": 3, "between_forms": ["one that isn't listed", "one that isn't listed"], "atoms_that_move_A": [["Ir", 1.61]], "Ir_at_the_top": {"height_A": 0.95, "neighbours_A": {"Ir": [2.49, 2.52, 2.56, 2.59, 2.69, 2.84]}, "next_atom_beyond_those_A": 3.17, "Voronoi_volume_A3": 17.4, "Bader_charge_e": 0.03}, "top_over_the_lowest_form_eV": {"r²SCAN": 1.21}}, {"hop": 4, "between_forms": ["one that isn't listed", "H"], "atoms_that_move_A": [["Ir", 1.61]], "Ir_at_the_top": {"height_A": 0.95, "neighbours_A": {"Ir": [2.49, 2.52, 2.55, 2.59, 2.69, 2.85]}, "next_atom_beyond_those_A": 3.17, "Voronoi_volume_A3": 17.4, "Bader_charge_e": 0.02}, "top_over_the_lowest_form_eV": {"r²SCAN": 1.21}}, {"hop": 5, "between_forms": ["one that isn't listed", "one that isn't listed"], "atoms_that_move_A": [["Ir", 1.61]], "Ir_at_the_top": {"height_A": 0.95, "neighbours_A": {"Ir": [2.48, 2.52, 2.56, 2.59, 2.69, 2.84]}, "next_atom_beyond_those_A": 3.17, "Voronoi_volume_A3": 17.4, "Bader_charge_e": 0.03}, "top_over_the_lowest_form_eV": {"r²SCAN": 1.23}}, {"hop": 6, "between_forms": ["one that isn't listed", "J"], "atoms_that_move_A": [["Ir", 1.62]], "Ir_at_the_top": {"height_A": 0.95, "neighbours_A": {"Ir": [2.48, 2.52, 2.56, 2.59, 2.69, 2.85]}, "next_atom_beyond_those_A": 3.17, "Voronoi_volume_A3": 17.4, "Bader_charge_e": 0.02}, "top_over_the_lowest_form_eV": {"r²SCAN": 1.24}}, {"hop": 7, "between_forms": ["one that isn't listed", "one that isn't listed"], "atoms_that_move_A": [["Ir", 2.28]], "Ir_at_the_top": {"height_A": 0.09, "neighbours_A": {"Ir": [2.57, 2.62, 2.68, 2.99, 3.04, 3.13, 3.16], "Zn": [2.75]}, "next_atom_beyond_those_A": 3.25, "Voronoi_volume_A3": 19.0, "Bader_charge_e": -0.02}, "top_over_the_lowest_form_eV": {"r²SCAN": 1.28}}, {"hop": 8, "between_forms": ["E", "J"], "atoms_that_move_A": [["Ir", 2.28]], "Ir_at_the_top": {"height_A": 0.08, "neighbours_A": {"Ir": [2.57, 2.62, 2.68, 3.01, 3.06, 3.14, 3.17], "Zn": [2.74]}, "next_atom_beyond_those_A": 3.25, "Voronoi_volume_A3": 19.1, "Bader_charge_e": -0.02}, "top_over_its_two_ends_eV": {"r²SCAN": [0.99, 0.85]}, "top_over_the_lowest_form_eV": {"r²SCAN": 1.28}}, {"hop": 9, "between_forms": ["F", "H"], "atoms_that_move_A": [["Ir", 2.28]], "Ir_at_the_top": {"height_A": 0.08, "neighbours_A": {"Ir": [2.57, 2.61, 2.67], "Zn": [2.74]}, "next_atom_beyond_those_A": 3.02, "Voronoi_volume_A3": 19.1, "Bader_charge_e": -0.02}, "top_over_its_two_ends_eV": {"r²SCAN": [0.97, 0.88]}, "top_over_the_lowest_form_eV": {"r²SCAN": 1.28}}, {"hop": 10, "between_forms": ["one that isn't listed", "one that isn't listed"], "atoms_that_move_A": [["Ir", 2.28]], "Ir_at_the_top": {"height_A": 0.08, "neighbours_A": {"Ir": [2.58, 2.62, 2.68, 3.0, 3.04, 3.13, 3.15], "Zn": [2.74]}, "next_atom_beyond_those_A": 3.26, "Voronoi_volume_A3": 19.0, "Bader_charge_e": -0.02}, "top_over_the_lowest_form_eV": {"r²SCAN": 1.3}}], "lowest_route_along_[310]": {"hops_in_a_repeat": 17, "repeat_A": {"[310]": 6.08, "[-130]": 0.0}, "highest_hop": 8, "migration_barrier_eV": {"r²SCAN": 1.28, "PBEsol": 1.23, "RPBE": 1.25}}, "lowest_route_along_[-130]": {"hops_in_a_repeat": 17, "repeat_A": {"[310]": 0.0, "[-130]": 6.08}, "highest_hop": 10, "migration_barrier_eV": {"r²SCAN": 1.3, "PBEsol": 1.25, "RPBE": 1.27}}}, {"defect": "Zn as an interstitial, or on a site beside an interstitial Ir atom", "searched": {"PET-MAD": {"starts": 260, "forms": 162, "paths": 2166}, "r²SCAN": {"forms": 18, "paths": 13, "further_tops_looked_at": 34}}, "forms": [{"form": "A", "Zn": {"height_A": 0.96, "neighbours_A": {"Ir": [2.32, 2.39, 2.39, 2.43, 2.43, 2.55, 2.55]}, "next_atom_beyond_those_A": 2.97, "Voronoi_volume_A3": 13.0, "from_the_nearest_Ir_site_A": 1.42, "Bader_charge_e": 0.55}, "Ir_atom_farthest_off_a_site": {"height_A": 0.67, "neighbours_A": {"Zn": [2.43], "Ir": [2.53, 2.57, 2.58, 2.66, 2.68, 2.69, 2.71, 2.78, 2.82, 2.86]}, "next_atom_beyond_those_A": 3.75, "Voronoi_volume_A3": 13.9, "from_the_nearest_Ir_site_A": 1.43}, "Zn_to_that_A": 2.43, "host_atoms_well_off_their_sites": 4, "over_the_lowest_form_eV": {"r²SCAN": 0.0}}, {"form": "B", "Zn": {"height_A": 0.96, "neighbours_A": {"Ir": [2.32, 2.39, 2.39, 2.43, 2.43, 2.55, 2.55]}, "next_atom_beyond_those_A": 2.97, "Voronoi_volume_A3": 13.0, "from_the_nearest_Ir_site_A": 1.42, "Bader_charge_e": 0.55}, "Ir_atom_farthest_off_a_site": {"height_A": 0.67, "neighbours_A": {"Zn": [2.43], "Ir": [2.53, 2.57, 2.58, 2.66, 2.68, 2.69, 2.71, 2.78, 2.81, 2.86]}, "next_atom_beyond_those_A": 3.74, "Voronoi_volume_A3": 13.9, "from_the_nearest_Ir_site_A": 1.43}, "Zn_to_that_A": 2.43, "host_atoms_well_off_their_sites": 4, "over_the_lowest_form_eV": {"r²SCAN": 0.02}}, {"form": "C", "Zn": {"height_A": 0.95, "neighbours_A": {"Ir": [2.78, 2.78, 2.78, 2.78, 2.84, 2.84, 2.84, 2.85, 2.86, 2.86, 2.86, 2.86]}, "next_atom_beyond_those_A": 3.75, "Voronoi_volume_A3": 16.7, "from_the_nearest_Ir_site_A": 0.09, "Bader_charge_e": 0.72}, "Ir_atom_farthest_off_a_site": {"height_A": 0.65, "neighbours_A": {"Ir": [2.56, 2.6, 2.61, 2.66, 2.67, 2.7, 2.71, 2.71, 2.76, 2.83], "Zn": [2.78]}, "next_atom_beyond_those_A": 3.67, "Voronoi_volume_A3": 14.4, "from_the_nearest_Ir_site_A": 1.29}, "Zn_to_that_A": 2.78, "host_atoms_well_off_their_sites": 6, "over_the_lowest_form_eV": {"r²SCAN": 0.47}}, {"form": "D", "Zn": {"height_A": 1.14, "neighbours_A": {"Ir": [2.34, 2.39, 2.42, 2.46, 2.55, 2.63]}, "next_atom_beyond_those_A": 2.9, "Voronoi_volume_A3": 14.2, "from_the_nearest_Ir_site_A": 0.77, "Bader_charge_e": 0.56}, "Ir_atom_farthest_off_a_site": {"height_A": 0.65, "neighbours_A": {"Zn": [2.34], "Ir": [2.49, 2.54, 2.57, 2.58, 2.62, 2.64, 2.64, 2.88, 2.96]}, "next_atom_beyond_those_A": 3.62, "Voronoi_volume_A3": 13.7, "from_the_nearest_Ir_site_A": 1.54}, "Zn_to_that_A": 2.34, "host_atoms_well_off_their_sites": 2, "over_the_lowest_form_eV": {"r²SCAN": 0.63}}, {"form": "E", "Zn": {"height_A": 0.81, "neighbours_A": {"Ir": [2.42, 2.47, 2.51, 2.52, 2.53]}, "next_atom_beyond_those_A": 2.8, "Voronoi_volume_A3": 14.4, "from_the_nearest_Ir_site_A": 0.81, "Bader_charge_e": 0.63}, "Ir_atom_farthest_off_a_site": {"height_A": 0.56, "neighbours_A": {"Ir": [2.38, 2.51, 2.57, 2.58, 2.6, 2.6, 2.62, 2.75], "Zn": [2.42]}, "next_atom_beyond_those_A": 3.16, "Voronoi_volume_A3": 13.4, "from_the_nearest_Ir_site_A": 1.47}, "Zn_to_that_A": 2.42, "host_atoms_well_off_their_sites": 2, "over_the_lowest_form_eV": {"r²SCAN": 0.89}}, {"form": "F", "Zn": {"height_A": 1.01, "neighbours_A": {"Ir": [2.45, 2.61, 2.62, 2.68, 2.72, 2.74, 2.77, 2.8, 2.82, 2.86, 2.99, 3.25, 3.28]}, "next_atom_beyond_those_A": 3.7, "Voronoi_volume_A3": 14.9, "from_the_nearest_Ir_site_A": 0.47, "Bader_charge_e": 0.66}, "Ir_atom_farthest_off_a_site": {"height_A": 0.63, "neighbours_A": {"Ir": [2.44, 2.55, 2.56, 2.56, 2.58, 2.59, 2.65, 2.71, 2.76]}, "next_atom_beyond_those_A": 3.19, "Voronoi_volume_A3": 14.0, "from_the_nearest_Ir_site_A": 1.53}, "Zn_to_that_A": 4.32, "host_atoms_well_off_their_sites": 7, "over_the_lowest_form_eV": {"r²SCAN": 1.02}}], "lowest_form_over_the_lowest_state_of_Zn_here_eV": {"r²SCAN": 2.14, "PBEsol": 2.18, "RPBE": 2.09}, "main_hops": [{"hop": 1, "between_forms": ["one that isn't listed", "one that isn't listed"], "atoms_that_move_A": [["Ir", 1.43], ["Zn", 1.03], ["Ir", 1.01]], "Zn_at_the_top": {"height_A": 0.52, "neighbours_A": {"Ir": [2.38, 2.4, 2.43, 2.53, 2.57, 2.58, 2.62, 2.62, 2.73]}, "next_atom_beyond_those_A": 3.25, "Voronoi_volume_A3": 13.2, "Bader_charge_e": 0.56}, "top_over_the_lowest_form_eV": {"r²SCAN": 1.24}}, {"hop": 2, "between_forms": ["E", "D"], "atoms_that_move_A": [["Zn", 2.69], ["Ir", 1.86], ["Ir", 1.7], ["Ir", 1.2], ["Ir", 1.03]], "Zn_at_the_top": {"height_A": 0.54, "neighbours_A": {"Ir": [2.38, 2.41, 2.43, 2.54, 2.58, 2.59, 2.61, 2.63, 2.74]}, "next_atom_beyond_those_A": 3.23, "Voronoi_volume_A3": 13.3, "Bader_charge_e": 0.56}, "top_over_its_two_ends_eV": {"r²SCAN": [0.35, 0.62]}, "top_over_the_lowest_form_eV": {"r²SCAN": 1.24}}, {"hop": 3, "between_forms": ["C", "one that isn't listed"], "atoms_that_move_A": [["Ir", 1.47], ["Ir", 1.04], ["Ir", 1.03], ["Ir", 0.82]], "Ir_at_the_top": {"height_A": 1.14, "neighbours_A": {"Ir": [2.47, 2.47, 2.5, 2.51, 2.54, 2.6, 2.64]}, "next_atom_beyond_those_A": 3.02, "Voronoi_volume_A3": 14.2, "Bader_charge_e": 0.03}, "top_over_the_lowest_form_eV": {"r²SCAN": 1.26}}, {"hop": 4, "between_forms": ["F", "C"], "atoms_that_move_A": [["Ir", 1.45], ["Ir", 1.02], ["Ir", 1.02]], "Ir_at_the_top": {"height_A": 0.76, "neighbours_A": {"Ir": [2.47, 2.47, 2.5, 2.51, 2.53, 2.6, 2.64]}, "next_atom_beyond_those_A": 3.03, "Voronoi_volume_A3": 14.2, "Bader_charge_e": 0.03}, "top_over_its_two_ends_eV": {"r²SCAN": [0.28, 0.83]}, "top_over_the_lowest_form_eV": {"r²SCAN": 1.29}}], "lowest_route_along_[310]": {"highest_hop": 4, "migration_barrier_eV": {"r²SCAN": 1.29, "PBEsol": 1.32, "RPBE": 1.01}}, "lowest_route_along_[-130]": {"highest_hop": 4, "migration_barrier_eV": {"r²SCAN": 1.29, "PBEsol": 1.32, "RPBE": 1.01}}}], "result": {"in the perfect crystal": {"carried_in_r²SCAN_by": "Zn in place of Ir, with one Ir vacancy", "activation_energy_eV": {"r²SCAN": 4.11, "PBEsol": 4.43, "RPBE": 3.88}}, "along [310]": {"carried_in_r²SCAN_by": "Zn in place of Ir, with one Ir vacancy", "activation_energy_eV": {"r²SCAN": 2.44, "PBEsol": 2.52, "RPBE": 2.28}}, "along [-130]": {"carried_in_r²SCAN_by": "Zn in place of Ir, with one Ir vacancy", "activation_energy_eV": {"r²SCAN": 2.46, "PBEsol": 2.54, "RPBE": 2.3}}, "segregation_energy_eV_negative_if_bound": {"r²SCAN": -0.33, "PBEsol": -0.35, "RPBE": -0.37}, "easiest_top_over_the_lowest_state_in_the_perfect_crystal_eV": {"r²SCAN": 2.11, "PBEsol": 2.18, "RPBE": 1.91}, "easiest_direction_less_the_perfect_crystal_eV": {"r²SCAN": -1.67, "PBEsol": -1.91, "RPBE": -1.6}, "agreement": "The methods agree on the sign. In r²SCAN, PBEsol and RPBE the activation energy is lower along the boundary. They span 0.31 eV, or 16% of the largest.", "with_the_segregation_energy_counted": {"about": "That difference plus the segregation energy is the change in the activation energy of the flux of Zn, while it's dilute and in equilibrium with the perfect crystal. A strongly bound one soon fills its sites, and then gains less.", "easiest_direction_less_the_perfect_crystal_eV": {"r²SCAN": -1.99, "PBEsol": -2.26, "RPBE": -1.97}, "agreement": "The methods agree on the sign. In r²SCAN, PBEsol and RPBE that flux has a lower activation energy along the boundary. They span 0.29 eV, or 13% of the largest."}, "log10_rates": {"about": "The common logarithm of (kT/h) exp(−E/kT), per second, with that activation energy as E. The prefactor is assumed, and entropies and correlation are left out, so it may be off by a few powers of ten.", "at_100_C": {"easiest direction": {"r²SCAN": -20.1, "PBEsol": -21.1, "RPBE": -17.9, "spread": 3.2}, "perfect crystal": {"r²SCAN": -42.6, "PBEsol": -46.9, "RPBE": -39.5, "spread": 7.4}}, "at_400_C": {"easiest direction": {"r²SCAN": -5.1, "PBEsol": -5.7, "RPBE": -3.9, "spread": 1.8}, "perfect crystal": {"r²SCAN": -17.6, "PBEsol": -20.0, "RPBE": -15.9, "spread": 4.1}}}}, "structures": {"of": "Zn in place of Ir, with one Ir vacancy, at the boundary, relaxed in r²SCAN", "cell_A": [[6.0794, 6.0794, 0.0], [-6.0794, 6.0794, 0.0], [-1.2228, -2.4329, 27.4378]], "boundary_at_z_A": 13.72, "symbols": "Ir Ir Ir Ir Ir Ir Ir Ir Ir Ir Ir Ir Ir Ir Ir Ir Ir Ir Ir Ir Ir Ir Ir Ir Ir Ir Ir Ir Ir Ir Ir Ir Ir Ir Ir Ir Ir Ir Ir Ir Ir Ir Ir Ir Ir Ir Ir Ir Ir Ir Ir Ir Ir Ir Ir Ir Ir Ir Ir Ir Ir Ir Ir Ir Ir Ir Ir Ir Ir Ir Ir Ir Ir Ir Ir Ir Ir Ir Ir Ir Ir Ir Ir Ir Ir Ir Ir Ir Ir Ir Ir Ir Ir Ir Ir Ir Ir Ir Ir Ir Ir Ir Ir Ir Ir Ir Ir Ir Ir Ir Ir Ir Ir Ir Ir Ir Ir Ir Ir Ir Ir Ir Ir Ir Ir Ir Ir Ir Ir Ir Ir Ir Ir Ir Ir Ir Ir Ir Zn", "lowest_form_A": [[-0.0, 0.0, 0.86], [2.44, 1.23, 1.17], [3.64, 4.85, 1.17], [4.85, 2.44, 1.17], [1.23, 3.64, 1.17], [4.26, -0.62, 26.27], [-0.62, 1.84, 26.27], [0.59, -1.84, 26.27], [3.05, 3.05, 26.27], [1.82, 0.61, 26.57], [-0.0, 6.08, 0.86], [2.44, 7.31, 1.17], [3.64, 10.93, 1.17], [4.85, 8.52, 1.17], [1.23, 9.71, 1.17], [4.26, 5.46, 26.27], [-0.62, 7.92, 26.27], [0.59, 4.24, 26.27], [3.05, 9.13, 26.27], [1.82, 6.69, 26.57], [0.6, 1.8, 3.01], [5.47, 4.27, 3.0], [1.81, 5.47, 3.01], [4.27, 0.6, 3.01], [3.04, 3.04, 3.05], [1.2, 3.64, 4.95], [2.43, 1.2, 4.95], [3.64, 4.87, 4.95], [4.87, 2.43, 4.95], [-0.01, -0.01, 4.95], [5.45, 4.24, 6.87], [0.61, 1.81, 6.88], [3.03, 3.03, 6.88], [1.8, 5.45, 6.88], [4.25, 0.61, 6.88], [-0.01, -0.02, 8.8], [1.19, 3.62, 8.81], [4.86, 2.42, 8.8], [3.63, 4.85, 8.81], [2.42, 1.19, 8.82], [3.01, 2.97, 10.73], [1.81, -0.59, 10.77], [5.45, 4.25, 10.74], [0.63, 1.78, 10.78], [4.23, 0.61, 10.76], [4.82, 2.43, 12.56], [3.6, 4.81, 12.56], [1.24, 3.59, 12.57], [-0.04, -0.01, 12.79], [3.05, 3.09, 14.63], [0.62, 4.28, 14.9], [-0.56, 1.81, 14.86], [4.29, -0.58, 14.86], [4.86, 3.67, 16.7], [1.25, 2.42, 16.68], [3.63, 1.23, 16.68], [2.43, -1.2, 16.69], [0.04, 0.03, 16.73], [3.05, 3.05, 18.63], [4.24, -0.59, 18.64], [0.61, 4.26, 18.64], [-0.59, 1.85, 18.64], [1.84, 0.62, 18.63], [4.87, 3.67, 20.56], [2.44, -1.21, 20.56], [3.66, 1.23, 20.56], [1.22, 2.44, 20.56], [0.01, 0.01, 20.57], [3.03, 3.05, 22.48], [-0.61, 1.82, 22.49], [0.62, -1.82, 22.49], [4.26, -0.59, 22.49], [1.83, 0.62, 22.5], [4.86, 3.65, 24.4], [2.43, -1.2, 24.43], [3.64, 1.22, 24.43], [1.22, 2.43, 24.43], [0.01, 0.01, 24.44], [0.6, 7.89, 3.01], [5.47, 10.34, 3.0], [1.81, 11.55, 3.01], [4.26, 6.68, 3.01], [3.04, 9.11, 3.05], [1.2, 9.72, 4.95], [2.43, 7.28, 4.96], [3.64, 10.95, 4.95], [4.87, 8.5, 4.95], [-0.01, 6.08, 4.95], [5.45, 10.33, 6.87], [0.62, 7.9, 6.88], [3.05, 9.1, 6.89], [1.82, 11.53, 6.88], [4.24, 6.68, 6.89], [-0.01, 6.06, 8.8], [1.19, 9.72, 8.81], [4.86, 8.5, 8.8], [3.63, 10.95, 8.8], [2.42, 7.26, 8.8], [3.04, 9.11, 10.68], [1.78, 5.44, 10.74], [5.46, 10.34, 10.74], [0.59, 7.88, 10.74], [4.26, 6.66, 10.73], [4.84, 8.5, 12.53], [2.44, 7.3, 12.55], [3.61, 10.91, 12.57], [1.22, 9.72, 12.55], [-0.02, 6.07, 12.81], [3.04, 9.14, 14.62], [1.8, 6.69, 14.88], [0.6, 10.38, 14.87], [-0.62, 7.9, 14.88], [4.3, 5.52, 14.87], [4.86, 9.74, 16.7], [1.23, 8.53, 16.7], [3.66, 7.34, 16.7], [2.45, 4.86, 16.71], [0.0, 6.09, 16.75], [3.05, 9.13, 18.63], [4.26, 5.49, 18.63], [0.62, 10.34, 18.64], [-0.6, 7.93, 18.63], [1.85, 6.7, 18.65], [4.87, 9.74, 20.56], [2.45, 4.88, 20.56], [3.65, 7.33, 20.56], [1.2, 8.51, 20.56], [0.01, 6.07, 20.56], [3.03, 9.13, 22.49], [-0.61, 7.9, 22.49], [0.62, 4.26, 22.49], [4.26, 5.49, 22.49], [1.83, 6.7, 22.49], [4.86, 9.73, 24.4], [2.43, 4.88, 24.43], [3.63, 7.3, 24.44], [1.22, 8.51, 24.43], [0.01, 6.08, 24.44], [1.93, 0.68, 14.42]], "top_of_the_easiest_route_A": [[-0.0, 0.0, 0.86], [2.44, 1.23, 1.17], [3.64, 4.85, 1.17], [4.85, 2.44, 1.17], [1.23, 3.64, 1.17], [4.26, -0.62, 26.27], [-0.62, 1.84, 26.27], [0.59, -1.84, 26.27], [3.05, 3.05, 26.27], [1.82, 0.61, 26.57], [-0.0, 6.08, 0.86], [2.44, 7.31, 1.17], [3.64, 10.93, 1.17], [4.85, 8.52, 1.17], [1.23, 9.71, 1.17], [4.26, 5.46, 26.27], [-0.62, 7.92, 26.27], [0.59, 4.24, 26.27], [3.05, 9.13, 26.27], [1.82, 6.69, 26.57], [0.6, 1.8, 3.01], [5.46, 4.26, 3.0], [1.8, 5.46, 3.01], [4.26, 0.6, 3.01], [3.03, 3.03, 3.05], [1.18, 3.63, 4.95], [2.41, 1.19, 4.95], [3.62, 4.86, 4.95], [4.85, 2.42, 4.96], [-0.02, -0.02, 4.95], [5.42, 4.23, 6.87], [0.59, 1.79, 6.88], [3.0, 3.02, 6.88], [1.77, 5.44, 6.89], [4.23, 0.6, 6.88], [-0.04, -0.04, 8.8], [1.16, 3.61, 8.8], [4.83, 2.4, 8.8], [3.6, 4.83, 8.82], [2.39, 1.17, 8.82], [2.96, 2.96, 10.72], [1.76, -0.62, 10.75], [5.41, 4.21, 10.75], [0.57, 1.76, 10.74], [4.21, 0.57, 10.74], [4.73, 2.34, 12.57], [2.19, 0.83, 13.64], [3.58, 4.78, 12.57], [1.21, 3.47, 12.61], [-0.07, -0.02, 12.76], [3.06, 3.06, 14.68], [0.66, 4.32, 14.92], [-0.44, 1.83, 14.84], [4.92, 3.69, 16.69], [1.28, 2.46, 16.7], [3.67, 1.26, 16.7], [2.47, -1.17, 16.73], [0.08, 0.08, 16.72], [3.08, 3.08, 18.64], [4.28, -0.58, 18.63], [0.64, 4.28, 18.64], [-0.56, 1.86, 18.65], [1.88, 0.64, 18.63], [4.9, 3.68, 20.56], [2.46, -1.19, 20.56], [3.68, 1.25, 20.56], [1.24, 2.45, 20.57], [0.03, 0.03, 20.56], [3.05, 3.06, 22.48], [-0.59, 1.83, 22.49], [0.64, -1.81, 22.49], [4.28, -0.58, 22.49], [1.84, 0.62, 22.49], [4.87, 3.66, 24.4], [2.44, -1.2, 24.43], [3.65, 1.22, 24.43], [1.23, 2.43, 24.44], [0.02, 0.01, 24.44], [0.6, 7.88, 3.01], [5.46, 10.34, 3.0], [1.8, 11.54, 3.01], [4.25, 6.68, 3.01], [3.03, 9.11, 3.05], [1.18, 9.71, 4.95], [2.41, 7.27, 4.96], [3.62, 10.94, 4.95], [4.85, 8.49, 4.95], [-0.02, 6.06, 4.95], [5.43, 10.31, 6.87], [0.59, 7.89, 6.88], [3.02, 9.08, 6.89], [1.8, 11.51, 6.88], [4.22, 6.66, 6.89], [-0.04, 6.04, 8.81], [1.16, 9.7, 8.82], [4.83, 8.48, 8.81], [3.61, 10.92, 8.8], [2.39, 7.25, 8.81], [2.99, 9.09, 10.7], [1.75, 5.42, 10.76], [5.43, 10.32, 10.77], [0.54, 7.86, 10.75], [4.22, 6.63, 10.74], [4.78, 8.51, 12.54], [2.41, 7.28, 12.54], [3.54, 10.92, 12.58], [1.17, 9.67, 12.57], [-0.05, 6.01, 12.83], [3.07, 9.14, 14.64], [1.83, 6.69, 14.88], [0.7, 10.48, 14.88], [-0.54, 7.96, 14.88], [4.34, 5.52, 14.87], [4.9, 9.75, 16.68], [1.28, 8.56, 16.69], [3.71, 7.36, 16.67], [2.49, 4.88, 16.71], [0.04, 6.11, 16.74], [3.09, 9.15, 18.62], [4.3, 5.51, 18.63], [0.64, 10.36, 18.63], [-0.58, 7.94, 18.63], [1.88, 6.73, 18.64], [4.89, 9.76, 20.56], [2.48, 4.89, 20.55], [3.66, 7.34, 20.55], [1.22, 8.52, 20.56], [0.04, 6.08, 20.56], [3.05, 9.14, 22.48], [-0.59, 7.91, 22.49], [0.64, 4.27, 22.49], [4.28, 5.5, 22.49], [1.84, 6.7, 22.49], [4.87, 9.73, 24.4], [2.44, 4.88, 24.43], [3.64, 7.3, 24.43], [1.23, 8.51, 24.44], [0.02, 6.09, 24.44], [4.26, -0.5, 14.86]]}, "run_times": ["search for forms and paths on the learned potential PET-MAD, 24 runs (107 to 141 atoms): 2 to 1,626 s each on 8 vCPUs (AMD EPYC, Intel Xeon).", "search for forms and paths on the learned potential PET-MAD, 2 runs (139 to 141 atoms): 4,270 to 10,905 s each on 16 vCPUs (AMD EPYC).", "force constants on the learned potential PET-MAD, from which DFT's optimiser starts, 37 runs (139 to 141 atoms): 37 to 271 s each on 8 vCPUs (AMD EPYC, Intel Xeon).", "r²SCAN relaxations of forms, paths and saddles in the DFT code, 44 runs (139 to 141 atoms): 13 to 297 s each on one H100.", "r²SCAN single point, with a search for lower electronic states, in the DFT code, 39 runs (107 to 141 atoms): 41 to 71 s each on one H100.", "PBEsol stresses of the perfect crystal, for its lattice, in the DFT code (1 atoms): 5 s on 16 vCPUs (AMD EPYC).", "PBEsol single point, with a search for lower electronic states, in the DFT code, 12 runs (139 to 141 atoms): 22 to 30 s each on one H100.", "RPBE stresses of the perfect crystal, for its lattice, in the DFT code (1 atoms): 5 s on 16 vCPUs (AMD EPYC).", "RPBE single point, with a search for lower electronic states, in the DFT code, 12 runs (139 to 141 atoms): 22 to 27 s each on one H100.", "r²SCAN single point, with a search for lower electronic states, in the DFT code, 2 runs (108 to 140 atoms): 49 to 59 s each on one H200.", "PBEsol single point, with a search for lower electronic states, in the DFT code (140 atoms): 21 s on one H200.", "RPBE single point, with a search for lower electronic states, in the DFT code (140 atoms): 24 s on one H200.", "r²SCAN relaxations of forms, paths and saddles in the DFT code, 6 runs (107 to 108 atoms): 356 to 1,026 s each on 8 vCPUs (AMD EPYC 9755, Intel Xeon).", "PBEsol single point, with a search for lower electronic states, in the DFT code, 5 runs (107 to 108 atoms): 145 to 291 s each on 8 vCPUs (AMD EPYC, Intel Xeon).", "RPBE single point, with a search for lower electronic states, in the DFT code, 5 runs (107 to 108 atoms): 153 to 405 s each on 8 vCPUs (AMD EPYC, AMD EPYC 9755, Intel Xeon)."]}